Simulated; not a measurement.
{"formula": "RbLaZnBr6", "space_group": "P-31c", "property": "refractive index and optical absorption", "method": {"name": "r²SCAN+rVV10 by independent particles, moved to HSE06's gap, without excitons, local fields, phonons or spin–orbit coupling", "program": "dft", "known_error": "In our tests on 54 crystals with direct gaps over 1.2 eV, it missed the refractive index measured below the gap by 3% on average, while Abbe numbers were about a quarter too high, and absorption near the edge was often only half the measured."}, "notes": ["r²SCAN+rVV10 misplaces the f levels of La, so the transitions from or to them are unreliable.", "The onsets rest on HSE06's gap, which is too narrow in such halides, and leave out excitons, which lower a real edge and so take back part of that error. In our tests on five, that gap lay from 1.5 eV under the measured edge of absorption to 0.3 above it.", "The remaining notes are on the crystal's structure and ground state.", "The gap of a halide in r²SCAN+rVV10 is typically 25 to 35% too narrow, by our tests."], "caution": "Some of these results are doubtful; see the notes after them.", "values": {"refractive_index_at_long_wavelengths": 1.79, "electronic_permittivity": 3.22, "refractive_index_at_589_nm": 1.83, "refractive_index_at_589_nm_by_polarisation": {"across c": 1.85, "along c": 1.8}, "birefringence_at_long_wavelengths": 0.041, "birefringence_at_589_nm": 0.049, "abbe_number": 28, "onset_of_direct_absorption_at_1_per_μm_eV": 4.8, "onset_above_band_gap_eV": 0.05, "onset_of_direct_absorption_at_10_per_μm_eV": 5.02, "direct_absorption_at_589_nm_per_μm": 0, "efficiency_of_an_ideal_solar_cell_0.5_μm_thick_by_direct_absorption_percent": 0.0}, "structure": {"cell": {"a": 7.264, "c": 14.282}, "sites": [["Rb", "2b", 0, 0, 0], ["La", "2c", "1/3", "2/3", 0.25], ["Zn", "2d", "2/3", "1/3", 0.25], ["Br", "12i", 0.0326, 0.3874, 0.6397]], "relaxed_in": "r²SCAN+rVV10", "starting_structure": "a calculated one from the Alexandria database"}, "ground_state": {"method": "r²SCAN+rVV10", "program": "dft", "energy_above_hull_meV_per_atom": 104, "magnetic_order": "none"}, "notes_on_the_results": {"notes": ["Every transition is moved up by 0.75 eV, which makes the least direct gap 4.75 eV, as in HSE06. That is also its band gap.", "The transition across r²SCAN+rVV10's least direct gap, at Γ, is weak: its Kane energy 2|p|²/m is 0.18 eV, as a mean over polarisations (0.27 across c and 0.00 along c). Several states lie at each end, and the Kane energy is summed over those at one end. The first transition at that point whose mean Kane energy is 1 eV or more lies 0.25 eV higher.", "Some polarisation reaches 1 per μm at 4.78 eV, and at 4.91 eV all of them do, a spread of 0.13 eV. By axis, it is first reached at 4.78 eV across c and 4.91 eV along c.", "Up to 12 eV, the mean ε₂, smoothed by 0.1 eV, has peaks of 2.1 at 5.4 eV, 4.0 at 7.0 eV, 5.8 at 8.1 eV and 3.2 at 11.3 eV.", "Spin–orbit coupling, which is left out, narrows the least direct gap by 0.15 eV, and may move the onsets by as much."]}, "run_times": {"this_property": ["HSE06 single point with band energies (18 atoms, 12 k-points, bands at 4 k-points): 43 s on 16 vCPUs (Intel Xeon).", "r²SCAN+rVV10 single point with independent-particle optics (18 atoms, 32 k-points, 209 bands, k·p interpolation between the k-points): 1.8 min on 4 vCPUs (Intel Xeon).", "r²SCAN+rVV10 single point with independent-particle optics (18 atoms, 32 k-points, 1 k-point for the optics, 76 empty bands): 45 s on 4 vCPUs (Intel Xeon).", "Together these used 21 vCPU-minutes."]}}